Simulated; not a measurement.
{"formula": "Rb2Mg3Br8", "space_group": "C2/m", "property": "effective masses", "method": {"name": "r²SCAN+rVV10 without spin–orbit coupling or phonons, as the bare bands' conductivity masses, averaged over each edge's carriers at 300 K", "program": "The DFT code and BoltzTraP2 26.3.1", "known_error": "We have no test on bands as narrow as its holes', whose masses depend strongly on the functional, and whose real carriers often hop as small polarons, while in our tests the electrons' masses of 12 semiconductors were 8% off HSE06's."}, "notes": ["A carrier's mass is the harmonic mean over directions.", "The distance to the next band is the least at one k-point, among the states within 0.1 eV of the edge.", "Coordinates of k are in the reciprocal axes of the conventional cell.", "The remaining notes are on the crystal's structure and ground state.", "The gap of a halide in r²SCAN+rVV10 is typically 25 to 35% too narrow, by our tests."], "caution": "Some of these results are doubtful; see the notes after them.", "structure": {"cell": {"a": 16.316, "b": 7.903, "c": 6.853, "beta": 107.03}, "sites": [["Rb", "4i", 0.2598, 0, 0.8306], ["Mg", "2a", 0, 0, 0], ["Mg", "4h", 0, 0.2608, 0.5], ["Br", "4i", 0.0954, 0, 0.3964], ["Br", "4i", 0.3962, 0, 0.5538], ["Br", "8j", 0.0925, 0.2362, 0.8896]], "relaxed_in": "r²SCAN+rVV10", "starting_structure": "a calculated one from the Alexandria database"}, "values": {"electron_mass_mₑ": 0.37, "electron_masses_by_direction_mₑ": {"at 4° from c": 0.39, "across that direction": 0.36}, "electron_density_of_states_mass_mₑ": 0.36, "effective_density_of_conduction_states_at_300_K_per_cm3": 5.5e+18, "conduction_bottom_at": "Γ", "distance_to_the_next_conduction_band_eV": 1.51, "hole_mass_mₑ": 3.9, "hole_masses_by_direction_mₑ": {"along b": 1.9, "at 2° from c": 5.9, "at 2° from the normal to the bc plane": 16}, "hole_density_of_states_mass_mₑ": 8.1, "effective_density_of_valence_states_at_300_K_per_cm3": 5.8e+20, "valence_top_at": "zone-boundary point k = (1, 0, −0.5)", "distance_to_the_next_valence_band_eV": 0.0}, "ground_state": {"method": "r²SCAN+rVV10", "program": "dft", "energy_above_hull_meV_per_atom": 37, "magnetic_order": "none"}, "notes_on_the_results": {"notes": ["With spin–orbit coupling the valence top is at Γ, so the holes' masses may differ from these."]}, "run_times": {"this_property": ["r²SCAN+rVV10 single point with band energies, 6 runs (13 atoms, 24 k-points): from 6 s (bands at 44 k-points) to 19 s (bands at 262 k-points) on 16 vCPUs, summing to 76 s.", "r²SCAN+rVV10 single point with band energies (13 atoms, 24 k-points, bands at 1 k-point): 8 s on 4 vCPUs (AMD EPYC).", "BoltzTraP2, band interpolation and Boltzmann transport (13 atoms, 6 bands, 737 irreducible k-points): 19 s on 4 vCPUs (Intel Xeon).", "Together these used 22 vCPU-minutes."]}}